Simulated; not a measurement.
{"formula": "Li3Mg2SbS6", "space_group": "C2/m", "property": "Mössbauer parameters", "of": {"nucleus": "121Sb"}, "method": {"name": "r²SCAN", "program": "dft", "known_error": "In our tests its isomer shifts missed 16 measured ones by 0.5 mm/s on average, and its quadrupole couplings missed 83 measured ones of various elements, three of them Sb's, by 10% in the median."}, "notes": ["The parameters are for atoms at rest. Velocities are for the γ ray of 37.13 keV. The coupling is eQVzz, for the ground level's tabulated quadrupole moment Q of −543 mb (Stone, IAEA, INDC(NDS)-0833, 2021).", "The isomer shift is against InSb, from the density at the nucleus by a straight line that is fitted to the measured shifts of 16 sites. In our tests that line put InSb itself at +0.47 mm/s, and not at zero. How well it ranks similar crystals hasn't been tested.", "Spin–orbit coupling is left out, which can move the gradients at and beside Sb. In our tests it moved some heavy elements' by next to nothing, and Bi's in Bi₂Se₃ by over half.", "The remaining notes are on the crystal's structure and ground state.", "The gap in r²SCAN is typically 20 to 30% too narrow, by our tests."], "structure": {"cell": {"a": 6.375, "b": 11.073, "c": 6.455, "beta": 108.94}, "sites": [["Li", "2a", 0, 0, 0], ["Li", "4g", 0, 0.3507, 0], ["Mg", "4h", 0, 0.1684, 0.5], ["Sb", "2d", 0, 0.5, 0.5], ["S", "4i", 0.2529, 0, 0.7326], ["S", "8j", 0.2375, 0.3399, 0.739]], "relaxed_in": "r²SCAN", "starting_structure": "a guess, made by putting other elements into another crystal's structure, and relaxing or resizing it with learned potentials"}, "values": {"sites": {"Sb": {"isomer_shift_mm_per_s": 3.1, "quadrupole_coupling_mm_per_s": -0.34, "Vzz_1e21_V_per_m2": 0.78, "asymmetry": 0.27, "Vzz_axis": "towards a neighbouring S"}}}, "ground_state": {"method": "r²SCAN", "program": "dft", "energy_above_hull_meV_per_atom": 16, "magnetic_order": "none"}, "notes_on_the_results": {"notes": ["By Löwdin's projections, Sb's valence shell holds 1.35 s and 2.45 p electrons, of which the p orbital along the axis of Vzz holds 0.81 electrons, and the two across it 0.82 each on average. These counts move charge from anions to cations, so they compare only between sites with like neighbours, and to about 0.03 electron. In our tests an imbalance of under 0.2 electron followed the gradient poorly. In a few test crystals an s electron was worth about −19 mm/s of shift, and a p electron +1."]}, "run_times": {"this_property": ["r²SCAN single point with electric field gradients (12 atoms, 192 k-points): 11 s on 4 vCPUs (AMD EPYC).", "r²SCAN single point (12 atoms, 192 k-points): 30 s on 4 vCPUs (Intel Xeon).", "Together these used 2.7 vCPU-minutes."]}}